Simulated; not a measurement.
{"material": "amorphous Hf₆₃La₃₂Ta₅ oxide", "family": "amorphous high-κ oxides", "design": {"base": "Hf", "second": "Ta", "second_percent": 5, "third": "La", "third_percent": 32, "fourth": null, "fourth_percent": 0, "nitrogen": 0}, "nominal_atomic_percent": {"Hf": 21.99, "La": 11.17, "O": 65.1, "Ta": 1.75}, "method": "One cell of this glass, which learned potentials quenched from the melt and DFT then relaxed. One cell's values scatter about the glass's. Springs kept the hot anions from pairing. So fast a quench leaves more disorder than a real glass has, and the composition may really crystallise or unmix. VASP then calculated the cells in r²SCAN+rVV10 at one k-point, without spin. A cell counts as relaxed if no force is over 0.15 eV/Å. A learned potential proposes how the ions follow a strain or a field, and directions in which it slides are pinned. That can leave one cell's modulus a fifth too high. The moduli are Voigt's averages, an upper bound. Neighbours are counted within 1.32 times the cation's usual distance to its three nearest anions, and their means are over the cations. The mean bond length averages each kind of bond's median. The formation energy is from the elements' crystals and molecules, whose runs had their own cutoff and k-meshes, with no correction. The electrons' responses are plain r²SCAN's. The spectrum is of independent electrons on a finer mesh, with the empty bands raised by HSE06's shift. Tauc's line is fitted where α is 30,000 to 200,000 per cm, and no gap is given where it ends well below the cells' lowest transitions. The index is at 633 nm, from ε∞ in a finite field, with that spectrum's dispersion.", "check_against_measurements": {"summary": "Against measurements on dense films and bulk glasses of oxides and oxynitrides, this method's mean error, and its root-mean-square error in a change, were: density 1% low and 5% (45 cases); Young's modulus 18% low and 21% (29 cases); index 1% high and 3% (34 cases); dielectric constant κ 3% low and 37% (76 cases); Tauc gap 13% low and 23% (31 cases, and 1 with no value). Over amorphous materials of all sorts, they were 1% high and 2% for 50 bond lengths, and 1% high and 13% for 53 coordination numbers. No formation energy or thermal conductivity was compared.", "properties": {"density": {"bar": "met", "least_change_taken_as_resolved": "12%"}, "Young's modulus": {"bar": "missed, with an error in a change of 21% (23% among films), against a bar of 11% and 64% for predicting no change", "least_change_taken_as_resolved": "26%"}, "refractive index": {"bar": "missed, with an error in a change of 4.1% among films, against a bar of 3.5% and 19% for predicting no change", "least_change_taken_as_resolved": "7%"}, "dielectric constant κ": {"bar": "missed, with an error in a change of 37% (45% among films), against a bar of 15% and 90% for predicting no change", "least_change_taken_as_resolved": "57%"}, "Tauc gap": {"bar": "missed, with an error in a change of 23%, against a bar of 9% and 39% for predicting no change", "least_change_taken_as_resolved": "26%"}, "mean bond length": {"bar": "missed, with an error in a change of 2.7% among films, against a bar of 2% and 22% for predicting no change", "least_change_taken_as_resolved": "4%"}, "mean coordination number": {"bar": "missed, with an error in a change of 13% (15% among films), against a bar of 10% and 69% for predicting no change", "least_change_taken_as_resolved": "17%"}}}, "known_limit": "In the comparison with measurements, five of nine films with much La or Zr had a calculated κ of 1.6 to 1.8 times the measured one, though two of LaLuO₃ had a third too little. So a rise in κ that comes from adding either may not be real.", "atoms_in_the_cell": {"Hf": 22, "La": 10, "O": 64, "Ta": 2}, "density_g_per_cm3": 8.293, "youngs_modulus_gpa": 100.734, "mean_coordination": 6.382, "mean_bond_length_angstrom": 2.211, "formation_energy_ev_per_atom": -3.714, "bulk_modulus_gpa": 95.587, "shear_modulus_gpa": 38.031, "failures": [], "structure_from_the_learned_potential": {"cubic_cell_side_angstrom": 11.114, "positions_angstrom": {"Hf": [[11.012, 2.721, 9.428], [2.41, 5.023, 8.671], [8.71, 2.576, 3.955], [4.089, 3.452, 6.223], [3.479, 7.265, 1.774], [9.007, 4.713, 0.92], [9.231, 5.586, 4.611], [9.994, 10.398, 10.838], [4.047, 0.369, 2.22], [3.05, 2.009, 10.468], [5.623, 2.147, 8.791], [6.05, 1.088, 5.031], [4.453, 9.966, 10.521], [1.38, 8.014, 10.287], [4.334, 8.994, 4.37], [7.86, 7.854, 9.679], [4.897, 7.764, 8.087], [7.181, 8.605, 5.876], [1.295, 10.978, 4.677], [7.151, 5.142, 7.125], [9.337, 10.549, 3.48], [10.198, 5.856, 8.422]], "La": [[5.449, 4.265, 2.998], [8.36, 0.679, 7.523], [0.271, 1.927, 1.914], [6.804, 8.467, 1.711], [2.577, 11.033, 7.668], [7.131, 1.531, 0.822], [1.883, 6.899, 5.695], [10.81, 7.662, 2.449], [5.731, 5.275, 10.621], [0.385, 3.076, 6.069]], "O": [[0.186, 9.069, 0.379], [8.293, 9.411, 11.014], [9.707, 11.108, 1.665], [11.006, 6.554, 4.471], [7.115, 1.048, 9.521], [3.174, 8.441, 11.072], [3.224, 5.108, 2.183], [7.923, 6.506, 0.112], [1.598, 1.447, 9.144], [2.429, 2.805, 1.212], [7.635, 4.25, 3.991], [0.163, 4.368, 1.32], [10.206, 2.081, 7.77], [6.932, 8.427, 7.9], [5.334, 6.557, 1.611], [10.263, 3.805, 4.284], [10.469, 1.125, 4.223], [2.408, 4.586, 6.16], [7.741, 6.658, 5.579], [0.39, 10.409, 6.545], [4.968, 2.892, 10.568], [5.016, 8.126, 6.137], [7.662, 0.766, 3.442], [5.702, 5.956, 8.418], [9.878, 7.91, 9.201], [9.094, 9.336, 6.318], [1.15, 9.266, 8.762], [4.245, 0.664, 9.365], [6.952, 3.496, 8.196], [11.075, 7.301, 7.087], [1.55, 6.763, 1.123], [8.752, 8.756, 2.963], [3.739, 3.448, 8.314], [1.669, 3.671, 10.2], [2.133, 0.575, 3.001], [3.194, 7.347, 3.785], [0.549, 4.349, 8.027], [3.042, 6.779, 7.904], [9.774, 10.448, 8.81], [2.623, 9.603, 5.381], [3.976, 9.42, 8.625], [3.088, 0.222, 0.403], [0.053, 9.662, 3.744], [4.682, 10.999, 4.116], [10.474, 1.335, 10.789], [0.853, 6.237, 9.607], [6.303, 8.685, 4.01], [9.341, 4.913, 6.646], [5.703, 10.679, 0.867], [5.456, 4.794, 5.974], [7.764, 2.08, 5.677], [3.293, 5.496, 10.568], [4.74, 2.671, 4.501], [9.102, 2.797, 1.905], [9.804, 4.333, 10.092], [5.263, 1.942, 2.107], [6.756, 10.634, 6.038], [5.104, 1.644, 6.84], [7.089, 4.02, 0.958], [4.111, 9.206, 2.297], [9.189, 5.933, 2.51], [2.028, 1.44, 5.834], [5.797, 8.269, 10.244], [8.211, 6.103, 8.612]], "Ta": [[10.586, 9.119, 7.578], [1.962, 4.723, 0.804]]}}, "structure_relaxed_by_dft": {"cubic_cell_side_angstrom": 11.03, "positions_angstrom": {"Hf": [[10.884, 2.683, 9.392], [2.359, 4.957, 8.574], [8.676, 2.579, 3.903], [3.872, 3.227, 6.143], [3.465, 7.229, 1.747], [8.953, 4.71, 0.911], [9.209, 5.616, 4.519], [9.967, 10.304, 10.803], [4.045, 0.392, 2.217], [3.037, 2.036, 10.388], [5.566, 2.152, 8.713], [6.008, 1.096, 4.929], [4.468, 9.928, 10.456], [1.56, 7.866, 10.002], [4.267, 8.922, 4.351], [7.827, 7.819, 9.581], [4.87, 7.719, 8.058], [7.143, 8.544, 5.778], [1.324, 10.982, 4.698], [7.008, 5.034, 6.97], [9.325, 10.415, 3.685], [10.021, 5.77, 8.341]], "La": [[5.385, 4.253, 3.038], [8.238, 0.701, 7.466], [0.291, 1.872, 1.91], [6.827, 8.366, 1.732], [2.562, 10.994, 7.653], [7.147, 1.52, 0.788], [1.849, 6.952, 5.707], [10.81, 7.719, 2.376], [5.747, 5.258, 10.502], [0.294, 3.101, 6.045]], "O": [[0.322, 8.969, 0.166], [8.286, 9.298, 11.001], [9.821, 10.838, 1.782], [11.013, 6.526, 4.37], [6.997, 0.961, 9.441], [3.241, 8.367, 10.984], [3.18, 5.08, 2.214], [7.918, 6.473, 0.108], [1.501, 1.361, 9.211], [2.449, 2.778, 1.213], [7.613, 4.263, 3.941], [0.132, 4.322, 1.286], [10.097, 2.039, 7.727], [6.907, 8.389, 7.802], [5.316, 6.495, 1.608], [10.224, 3.827, 4.198], [10.457, 1.165, 4.257], [2.387, 4.667, 6.331], [7.68, 6.593, 5.545], [0.349, 10.527, 6.52], [4.974, 2.901, 10.502], [4.93, 8.021, 6.101], [7.682, 0.724, 3.44], [5.498, 5.817, 8.21], [9.768, 7.816, 9.008], [9.054, 9.413, 6.051], [1.143, 9.165, 8.529], [4.215, 0.673, 9.305], [6.969, 3.412, 8.112], [10.897, 7.271, 6.945], [1.558, 6.722, 1.053], [8.702, 8.646, 3.162], [3.616, 3.264, 8.29], [1.636, 3.651, 10.126], [2.131, 0.615, 2.998], [3.075, 7.343, 3.753], [0.474, 4.263, 8.009], [2.881, 6.895, 8.128], [9.623, 10.306, 8.75], [2.627, 9.607, 5.436], [3.93, 9.376, 8.576], [3.104, 0.216, 0.409], [0.168, 9.577, 3.832], [4.655, 10.892, 4.08], [10.226, 1.336, 10.752], [0.768, 6.125, 9.54], [6.202, 8.534, 3.966], [9.284, 4.858, 6.558], [5.721, 10.577, 0.899], [5.351, 4.555, 5.84], [7.688, 2.113, 5.617], [3.28, 5.446, 10.493], [4.554, 2.552, 4.405], [9.041, 2.761, 1.891], [9.655, 4.298, 10.0], [5.342, 1.915, 2.143], [6.658, 10.549, 5.95], [5.074, 1.598, 6.769], [7.05, 4.012, 0.963], [4.058, 9.159, 2.276], [9.176, 5.985, 2.458], [2.164, 1.639, 5.823], [5.776, 8.154, 10.115], [8.01, 6.013, 8.539]], "Ta": [[10.488, 9.103, 7.471], [1.938, 4.711, 0.804]]}}, "run_times": ["melt and quench on the learned potential PET-MAD-S 1.6 (with VASP's single points, to correct its pressure), 6 runs (97 to 103 atoms): 9,185 to 15,429 s each on 4 vCPUs (AMD EPYC).", "r²SCAN+rVV10 relaxation in VASP, 6 runs (97 to 103 atoms): 393 to 2,112 s each on 16 vCPUs (AMD EPYC, Intel Xeon).", "r²SCAN response to a field in VASP, 4 runs (97 to 103 atoms): 3,181 to 3,769 s each on 16 vCPUs (AMD EPYC).", "r²SCAN+rVV10 force constants in VASP, 4 runs (97 to 103 atoms): 990 to 1,818 s each on 16 vCPUs (AMD EPYC, Intel Xeon).", "r²SCAN+rVV10 elastic constants in VASP, 6 runs (97 to 103 atoms): 1,315 to 5,010 s each on 16 vCPUs (AMD EPYC, Intel Xeon).", "HSE06 levels in VASP, 4 runs (97 to 103 atoms): 567 to 866 s each on 16 vCPUs (AMD EPYC).", "r²SCAN optical spectrum in VASP, 4 runs (97 to 103 atoms): 940 to 1,742 s each on 16 vCPUs (AMD EPYC, Intel Xeon)."]}